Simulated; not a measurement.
{"material": "Fm-3m Pd(111) on Fm-3m Rh(111)", "family": "joints between two conductors", "design": {"substrate": "Rh", "film": "Pd", "fit": 1}, "method": "One abrupt interface between two stoichiometric slabs in vacuum, at 0 K, with the film strained to the substrate. Indices are on the axes of each space group's standard setting. Each crystal was relaxed beforehand in r²SCAN+rVV10 in VASP. The learned potential PET-MAD ranked its faces and endings, and with D3 chose the arrangement, and but for magnetic metals and some other magnets set the film's thinning and inner displacements and each slab's far face, which DFT holds as they are. r²SCAN+rVV10 in our DFT code (PAW, 480 eV, dipole correction) relaxed up to 6 Å on each side of the interface, and the same atoms of each slab alone, for up to three pairs of endings. The values are those of the pair with the highest work of separation less the cost of its two cuts, which is the potential's less what the bare slabs gain in DFT.", "check_against_measurements": {"summary": "The works were compared with published values for 30 pairs. The 6 pairs of solid elements, whose values rest on estimated surface energies, were 0.27 J/m² off (root mean square), but the 24 of a metal on a carbide, nitride or boride, mostly measured as liquid drops and then raised by 28% (the median by which the solid metals' calculated surface energies exceed their liquids' measured surface tensions), were 1.3 J/m² too high on average, and their differences hardly beat predicting none (1.15 against 1.26 J/m²). The work functions of 41 faces, nearly all of elements, were 0.31 eV off, and 0.11 eV too low on average. Works between other compounds, and the distance, are unchecked. About a fifth of the library was added after this comparison: most of its magnets, ordered alloys and semimetals, every crystal of over 24 atoms, and those with Pr, Nd or a noble gas.", "properties": {"work of separation": {"bar": "missed, with an error in a change of 1.18 J/m², against a bar of 0.45 and 1.44 for predicting no change", "least_change_taken_as_resolved": "1.45 J/m²"}, "contact potential": {"bar": "missed, with an error in a change of 0.41 eV, against a bar of 0.30 and 0.82 for predicting no change", "least_change_taken_as_resolved": "0.45 eV"}}}, "warnings": ["Nothing tests how far the two crystals would react in time, or whether this interface could be grown. Other faces, endings or oxygen contents can give very different values."], "substrate": {"formula": "Rh", "space_group": "Fm-3m", "lattice_lengths_A": [3.795, 3.795, 3.795], "face": "(111)", "cells_in_the_ending": 1, "outer_planes_before_relaxing": "Rh, Rh at 2.2 Å", "bare_work_function_eV": 5.22}, "film": {"formula": "Pd", "space_group": "Fm-3m", "lattice_lengths_A": [3.897, 3.897, 3.897], "face": "(111)", "cells_in_the_ending": 1, "outer_planes_before_relaxing": "Pd, Pd at 2.3 Å", "note": "The lattice lengths are the unstrained crystal's, and the bare levels the strained film's.", "bare_work_function_eV": 5.39}, "fit": "1 cell of Pd(111) on 1 of Rh(111), with [01-1] along [10-1], in 6.2 Å² and 12 atoms; the film is strained by −2.6% and −2.6% in the plane and +2.8% along its normal", "values": {"work_of_separation_J_per_m2": 4.34, "shortest_distance_across_A": 2.71, "contact_potential_eV": 0.17}, "standard_errors": {}, "definitions": {"work_of_separation_J_per_m2": "The energy to part the interface into two relaxed slabs, with the film still strained.", "shortest_distance_across_A": "The shortest distance between an atom of the substrate and one of the film.", "contact_potential_eV": "The film's work function less the substrate's, on the bare faces that join."}, "search": ["the learned potential PET-MAD, with D3's dispersion, relaxed 32 placings, and has a work of separation of 4.73 J/m² for this one"], "other_endings": [], "bonding": "shortest distance across 2.71 Å (Pd–Rh, the film's atom first); contacts within 1.17 times their covalent radii and 0.7 Å of both atoms' shortest: Pd–Rh 48.1 per nm² at 2.71–2.72 Å", "structure": {"cell_A": [[2.683, 0.0, 0.0], [-1.342, 2.324, 0.0], [0.0, 0.0, 38.4]], "symbols": "Rh Rh Rh Rh Rh Rh Pd Pd Pd Pd Pd Pd", "substrate_atoms": 6, "positions_from_the_learned_potential_A": [[1.34, 0.77, 6.93], [0.0, 1.55, 9.06], [0.01, 0.0, 11.23], [1.35, 0.77, 13.42], [0.01, 1.55, 15.61], [0.01, 0.0, 17.76], [-1.34, 2.32, 31.47], [0.01, 1.54, 29.16], [1.34, 0.77, 26.87], [-1.34, 2.32, 24.58], [0.01, 1.55, 22.28], [1.35, 0.78, 19.99]], "relaxed_positions_A": [[1.34, 0.77, 6.93], [0.0, 1.55, 9.06], [0.01, 0.0, 11.23], [1.35, 0.77, 13.42], [0.01, 1.55, 15.61], [0.01, 0.0, 17.76], [-1.34, 2.32, 31.47], [0.01, 1.54, 29.16], [1.34, 0.77, 26.87], [-1.34, 2.32, 24.58], [0.01, 1.55, 22.28], [1.35, 0.78, 19.99]], "largest_force_eV_per_A": 0.079}, "run_times": ["structure search with the learned potential PET-MAD and D3 (12 atoms): 67 s on 16 vCPUs (AMD EPYC).", "r²SCAN+rVV10 relaxation of a slab in our DFT code, 3 runs (6 to 12 atoms): 9 to 29 s each on 16 vCPUs (AMD EPYC).", "r²SCAN+rVV10 single point of a slab in our DFT code, 3 runs (6 to 12 atoms): 6 to 42 s each on 16 vCPUs (AMD EPYC)."]}